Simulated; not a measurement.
{"formula": "Bi2Mo2O9", "space_group": "P2_1/c", "property": "a calculation that gave no result", "of": "the optical frequencies, with the atoms that move in each", "method": {"name": "lattice dynamics at Γ, starting from the crystal as relaxed in HSEsol", "program": "our DFT code", "in_general": "The harmonic frequencies at the zone centre of the primitive cell are calculated in the ground state's own method and magnetic order, for a metal or an insulator. They leave out the longitudinal shift, anharmonicity and the rest of the zone, so they can't show that a crystal is stable. Against 15 or more crystals' measurements, r²SCAN's and HSE06's highest frequency was typically 2 or 3% off, more if soft. Our DFT code gives the force constants, or VASP the forces on displaced atoms, from which our own scripts take them. The scripts impose the crystal's symmetry and the acoustic sum rule, and find the modes."}, "notes": ["Its times may leave out other runs that it had begun."], "structure": {"cell": {"a": 11.77, "b": 10.734, "c": 16.68, "beta": 134.58}, "sites": [["Bi", "4e", 0.0025, 0.1229, 0.2432], ["Bi", "4e", 0.3394, 0.6215, 0.2525], ["Bi", "4e", 0.3457, 0.6232, 0.6042], ["Bi", "4e", 0.3569, 0.1204, 0.5992], ["Mo", "4e", 0.0048, 0.6258, 0.9219], ["Mo", "4e", 0.0086, 0.6289, 0.5901], ["Mo", "4e", 0.3272, 0.6233, 0.917], ["Mo", "4e", 0.337, 0.1324, 0.9209], ["O", "4e", 0.0801, 0.2421, 0.6788], ["O", "4e", 0.0822, 0.5079, 0.8994], ["O", "4e", 0.0924, 0.0084, 0.9071], ["O", "4e", 0.0989, 0.7432, 0.6964], ["O", "4e", 0.1334, 0.2068, 0.0348], ["O", "4e", 0.1486, 0.0545, 0.5983], ["O", "4e", 0.1585, 0.5652, 0.6028], ["O", "4e", 0.1701, 0.6874, 0.0584], ["O", "4e", 0.2056, 0.5143, 0.8082], ["O", "4e", 0.2153, 0.2538, 0.898], ["O", "4e", 0.2185, 0.7439, 0.9091], ["O", "4e", 0.2247, 0.0123, 0.8224], ["O", "4e", 0.4282, 0.5449, 0.0428], ["O", "4e", 0.4424, 0.0675, 0.0561], ["O", "4e", 0.4547, 0.6916, 0.9071], ["O", "4e", 0.4585, 0.1859, 0.9049], ["O", "4e", 0.467, 0.7362, 0.7534], ["O", "4e", 0.4727, 0.008, 0.7472]], "relaxed_in": "HSEsol", "starting_structure": "a measured one from the Crystallography Open Database"}, "notes_on_the_results": {"notes": ["It was stopped before it finished."]}, "run_times": {"this_calculation": ["Our DFT code, HSEsol DFPT Γ-point phonons with their ground state, unfinished (104 atoms, 4 k-points): 15 h on 32 vCPUs (AMD EPYC)."]}}